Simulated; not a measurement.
{"formula": "SrPt2SnSb", "space_group": "P4/nmm", "property": "relaxed structure and formation energy", "method": {"name": "r²SCAN", "program": "our DFT code", "known_error": "On compounds other than oxides and halides in our tests, it missed measured formation enthalpies by 0.06 eV per atom and volumes by 1.6% on average. Its competing phases and elements may have used any of our builds. Put on one zero, their energies agreed within 0.13 meV per atom in nine of ten, but about one magnetic run in fifty ended in another state."}, "notes": ["A learned potential took the relaxation's first steps, and DFT finished it. No distortion of lower symmetry was looked for, except any that an order of spins or orbitals brings, so the crystal may be unstable against one.", "The values with spin–orbit coupling rest on a further run, with no atom moved. All the others leave it out. In our tests on six compounds, our DFT code and VASP differed by 0.01 eV per atom on average in the coupling's effect on the formation energy.", "The hull is built from a list of measured and predicted phases of these elements, in the same method. Most of those were relaxed by a learned potential and then loosely by DFT, which in a few left the potential's cell as it was.", "In our tests the cohesive energies of 22 transition metals missed by 0.4 eV per atom on average, and a compound carries its elements' errors in proportion.", "The states at the Fermi level are averaged over about 0.1 eV.", "A label such as Pt1 counts that element's sites, in the structure's order.", "The formation energy is relative to fcc Sr (ferromagnetic in r²SCAN, unlike the real metal; the moments lower that metal by about 8 meV per Sr atom), fcc Pt, grey Sn and rhombohedral Sb.", "Our list of phases has no other structure of this formula, so none was compared.", "r²SCAN puts grey tin, the reference for Sn, about 0.1 eV per atom too far below white tin, the metal (against the real difference in Mehl et al., arXiv:2010.07168). So a metal's formation energy can be about 0.1 eV too high for each Sn atom, as our fit to measured intermetallics also finds, with a wide scatter. That changes its energy above the hull only where elemental Sn is a competing phase."], "values": {"formation_energy_eV_per_atom": -0.869, "energy_above_hull_meV_per_atom": 27, "cohesive_energy_eV_per_atom": 4.66, "band_gap_eV": 0.0, "states_at_fermi_level_per_eV_per_atom": 0.42, "unenhanced_sommerfeld_coefficient_mJ_per_K2_per_mol_of_atoms": 0.99, "density_g_per_cm3": 10.33, "volume_Å3_per_atom": 23.09, "magnetic_order": "none", "formation_energy_with_spin_orbit_eV_per_atom": -0.839, "band_gap_with_spin_orbit_eV": 0.0, "states_at_fermi_level_with_spin_orbit_per_eV_per_atom": 0.41, "dimensions_of_bonding": 3, "is_polar": false, "nearest_neighbours_Å": {"Pt–Sb": 2.63, "Pt–Sn": 2.69, "Sr–Pt": 3.49}, "neighbours": {"Sr": "8 Pt (4 at 3.49 and 4 at 3.56 Å), 4 Sb at 3.51 Å and 4 Sn at 3.61 Å [1 more Sb at 3.97 Å]", "Pt1": "4 Sb at 2.69 Å, 4 Pt at 3.28 Å and 4 Sr at 3.49 Å", "Pt2": "1 Sb at 2.63 Å, 4 Sn at 2.69 Å and 4 Sr at 3.56 Å", "Sn": "4 Pt at 2.69 Å, 4 Sn at 3.28 Å and 4 Sr at 3.61 Å [distorted cuboctahedron]", "Sb": "5 Pt (1 at 2.63 and 4 at 2.69 Å) and 4 Sr at 3.51 Å [1 more Sr at 3.97 Å]"}, "lowest_mixture_of_other_formulas": [{"formula": "SrPtSb", "space_group": "I4_1md", "share_of_atoms": 0.6, "formation_energy_eV_per_atom": -1.09, "structure_is_from": "Alexandria"}, {"formula": "PtSn", "space_group": "P6_3/mmc", "share_of_atoms": 0.4, "formation_energy_eV_per_atom": -0.607, "structure_is_from": "the Materials Project"}], "energy_above_that_mixture_meV_per_atom": 27}, "structure": {"origin_choice": 2, "cell": {"a": 4.637, "c": 10.741}, "sites": [["Sr", "2c", 0.25, 0.25, 0.2427], ["Pt", "2a", 0.75, 0.25, 0], ["Pt", "2c", 0.25, 0.25, 0.6279], ["Sn", "2b", 0.75, 0.25, 0.5], ["Sb", "2c", 0.25, 0.25, 0.8731]], "relaxed_in": "r²SCAN", "before_relaxation": {"source": "a calculated one from the Open Quantum Materials Database", "space_group": "P4/nmm", "origin_choice": 2, "cell": {"a": 4.667, "c": 10.829}, "sites": [["Sr", "2c", 0.25, 0.25, 0.2415], ["Pt", "2a", 0.75, 0.25, 0], ["Pt", "2c", 0.25, 0.25, 0.6297], ["Sn", "2b", 0.75, 0.25, 0.5], ["Sb", "2c", 0.25, 0.25, 0.8736]]}}, "notes_on_the_results": {"notes": ["No lower state came from starting with parallel or opposed spins."]}, "run_times": {"relaxation_and_ground_state": ["The learned potential PET-MAD, first guess at the structure, which DFT may not use (10 atoms): 27 s on 4 vCPUs (AMD EPYC).", "Our DFT code, r²SCAN single point, 7 runs (10 atoms): from 9 s (144 k-points, light settings) to 21 s (384 k-points) on 4 vCPUs, summing to 1.7 min.", "Our DFT code, r²SCAN single point, 3 runs (20 atoms, 72 k-points, spin-polarised, light settings): 10 to 15 s each on 16 vCPUs (AMD EPYC), summing to 40 s.", "Our DFT code, r²SCAN relaxation, 2 runs (10 atoms): 10 s (192 k-points, 5 steps) and 16 s (384 k-points, 4 steps) on 16 vCPUs.", "Our DFT code, r²SCAN single point with band energies (10 atoms, 196 k-points, bands at 111 k-points): 16 s on 16 vCPUs (Intel Xeon).", "Our DFT code, r²SCAN single point with density of states (10 atoms, 147 k-points, 1,176-point k-mesh for the density of states): 10 s on 16 vCPUs (Intel Xeon).", "Our DFT code, r²SCAN+SOC single point with density of states (10 atoms, 147 k-points, 1,176-point k-mesh for the density of states): 37 s on 16 vCPUs (Intel Xeon).", "Together these used 43 vCPU-minutes."]}}